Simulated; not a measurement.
{"formula": "CaRhP", "space_group": "I4_1md", "property": "Bader charges", "method": {"name": "r²SCAN, with Bader's analysis of the density", "program": "our DFT code", "known_error": "In our tests on over 100 crystals, our DFT code's and VASP's mean charges of an element differed by 0.01 e in the median, and by about 0.3 e at most, in perchlorates, where our DFT code's match a calculation with all the electrons."}, "notes": ["A Bader charge is not an oxidation state: in a salt it's usually smaller, and in an alloy it also counts how the atoms share the space.", "Our own script averages the atoms' charges, and gives any maximum of the density on a bond between two like atoms of a non-metal or metalloid to those atoms.", "Electrons between the atoms, as in an electride, count as an atom's unless the density has a maximum there."], "caution": "The crystal's structure or ground state is in some doubt; see the notes after the results.", "structure": {"cell": {"a": 4.142, "c": 13.319}, "sites": [["Ca", "4a", 0, 0, 0], ["Rh", "4a", 0, 0, 0.4136], ["P", "4a", 0, 0, 0.5844]], "relaxed_in": "r²SCAN", "starting_structure": "a calculated one, made by putting other elements into a structure from the Materials Project or the Crystallography Open Database and relaxing it with the learned potential PET-OMat"}, "values": {"mean_charges_e": {"Ca": 1.43, "Rh": -0.69, "P": -0.74}, "mean_basin_volumes_Å3": {"Ca": 13.0, "Rh": 22.5, "P": 21.6}}, "ground_state": {"method": "r²SCAN", "program": "our DFT code", "energy_above_hull_meV_per_atom": 34, "magnetic_order": "none"}, "notes_on_the_results": {"notes": ["The remaining notes are on the crystal's structure and ground state.", "The crystal lies 34 meV per atom above another structure of this formula, one from OQMD in space group P2_13."]}, "run_times": {"this_property": ["Our DFT code, r²SCAN single point with Bader charges (6 atoms, 800 k-points): 20 s on 4 vCPUs (AMD EPYC)."]}}